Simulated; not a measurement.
{"formula": "U(PO4)F2", "space_group": "Pmmn", "property": "effective masses", "method": {"name": "r²SCAN+rVV10 without spin–orbit coupling or phonons, as the bare bands' conductivity masses, averaged over each edge's carriers at 300 K", "program": "The DFT code and BoltzTraP2 26.3.1"}, "notes": ["The layers lie in the ab plane.", "A carrier's mass is the harmonic mean over directions.", "The distance to the next band is the least at one k-point, among the states within 0.1 eV of the edge.", "The masses are averaged over magnetic domains.", "The moments are held in their order, which a real crystal may have lost at 300 K. Another order, even of nearly the same energy, can halve or double a heavy mass.", "Values are capped at 50 mₑ. A heavier mass is only rough, and the interpolation's noise can make it far too light.", "In reality an actinide's 5f bands are much changed by spin–orbit coupling and by correlation, which are left out, so the figures for any edge that is made of them are only a rough guide.", "The remaining notes are on the crystal's structure and ground state.", "A partly filled 5f shell has several states in r²SCAN, and a calculation can end in one that is up to 0.1 eV per atom above the lowest, with another gap and another ranking of the magnetic orders.", "The ground state's moments on uranium are the spins alone, without the orbital moments that spin–orbit coupling brings. The real moments on uranium, and their order, may be quite different, or they may vanish.", "r²SCAN puts the filled 5f levels of uranium too high and the empty ones too low, so the real gap may be much wider than r²SCAN's, as it was by 1.5 to 2 eV in our tests of three dioxides.", "With spin–orbit coupling a gap in r²SCAN+rVV10 is usually too narrow, so it needn't be nearer the real one than the gap without.", "r²SCAN+rVV10 can choose the wrong magnetic order, or give one to a crystal that really has none."], "caution": "Some of these results are doubtful; see the notes after them.", "structure": {"origin_choice": 2, "cell": {"a": 5.6, "b": 6.859, "c": 7.048}, "sites": [["U", "2a", 0.25, 0.25, 0.2438], ["P", "2b", 0.25, 0.75, 0.0975], ["O", "4e", 0.25, 0.567, 0.2208], ["O", "4f", 0.5255, 0.25, 0.0291], ["F", "4f", -0.0031, 0.25, 0.4473]], "relaxed_in": "r²SCAN+rVV10", "starting_structure": "a calculated one from the Alexandria database"}, "values": {"electron_mass_mₑ": 28, "electron_masses_by_direction_mₑ": {"along b": 14, "along a": 34, "along c": "over 50"}, "electron_mass_within_layers_mₑ": 20, "electron_density_of_states_mass_mₑ": 16, "effective_density_of_conduction_states_at_300_K_per_cm3": 1.7e+21, "distance_to_the_next_conduction_band_of_its_spin_eV": 0.0, "hole_mass_mₑ": "over 50", "hole_masses_by_direction_mₑ": {"along b": "over 50", "along c": "over 50", "along a": "over 50"}, "hole_mass_within_layers_mₑ": "over 50", "hole_density_of_states_mass_mₑ": 39, "effective_density_of_valence_states_at_300_K_per_cm3": 6.1e+21, "distance_to_the_next_valence_band_of_its_spin_eV": 0.0}, "ground_state": {"method": "r²SCAN+rVV10", "program": "dft", "energy_above_hull_meV_per_atom": 0, "magnetic_order": "antiferromagnetic", "kind_of_order_is_decided_in_this_method": false}, "notes_on_the_results": {"notes": ["Electrons: 13.8 mₑ along b, 34.0 along a and 180 along c, with a harmonic mean of 28.0. Within the layers the mass runs from 13.8 mₑ along b to 34.0 along a, with a harmonic mean of 19.7. Their density-of-states mass, with all bands and valleys, is 16.4 mₑ. At the edge's own wavevector, the next band of its spin lies 0.04 eV higher. Among the states within 0.1 eV of the edge, that vertical distance falls to zero.", "Holes: 2400 mₑ along b, 3600 along c and 3600 along a, with a harmonic mean of 3100. Within the layers the mass runs from 2400 mₑ along b to 3600 along a, with a harmonic mean of 2900. Their density-of-states mass, with all bands and valleys, is 38.9 mₑ. At the edge's own wavevector, the next band of its spin lies 0.01 eV lower. Among the states within 0.1 eV of the edge, that vertical distance falls to zero.", "The gap of these bands, 1.89 eV, is well under HSE06's, 4.13, so their edges may be other states than the real ones, or have other shapes.", "The magnetic cell is twice as large as the crystal's primitive cell. That folds the bands, so the next band can be the same one, brought from another wavevector.", "The interpolation failed our checks on a uniform k-mesh of 90 points, so these masses are from one of 288, with any finer points near the band edges.", "The remaining notes are on the crystal's structure and ground state.", "The magnetic order is undecided, since the lowest states are too close to rank with confidence.", "The gap depends on the order: in r²SCAN+rVV10 and on the same k-points, another state, with a net moment of 1.0 μB per formula unit, has a gap that is 0.10 eV narrower."], "on_the_method": {"known_error": "We have no test on magnets or on bands as narrow as its electrons' and holes', whose masses depend strongly on the functional, and whose real carriers often hop as small polarons."}}, "run_times": {"this_property": ["r²SCAN+rVV10 single point with band energies, 11 runs (32 atoms, 90 k-points, spin-polarised): from 25 s (bands at 12 k-points) to 4.8 min (bands at 320 k-points) on 16 vCPUs (Intel Xeon), summing to 31 min.", "BoltzTraP2, band interpolation and Boltzmann transport, 2 runs (32 atoms, 36 bands): 5 s (151 irreducible k-points) and 10 s (732 irreducible k-points) on 4 vCPUs (AMD EPYC).", "Together these used 8.4 vCPU-hours."]}}